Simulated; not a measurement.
{"formula": "La4Cu3MoO12", "space_group": "P2_1/m", "property": "orbital make-up of the electronic states", "method": {"name": "r²SCAN+U (U = 3 eV on Cu and 2.7 eV on Mo), with Löwdin's projections of the states", "program": "our DFT code", "known_error": "In our tests on eleven compounds of Cr to Ni, VASP's U, which acts on other orbitals than our DFT code's, gave the d states 1 to 9 points more of the valence edge, in one made the lowest empty state another band's, and moved the d states' centre up by up to 0.4 eV and the anion's p down by up to 0.6 in the five where those were compared, while another choice of orbitals often changes a share by 10 to 60% of itself."}, "notes": ["Our DFT code projects the states on free atoms' orbitals, made orthogonal by Löwdin's method, and our own script averages over energy, so counts and shares are approximate.", "A shell's centre is the mean energy of the middle 80% of its filled states, over all its element's atoms, and its marks are the means around their 10% and 90% points. Its count includes its share of the bonds, so a formally empty shell has one too.", "What a shell has below the lowest energy that is counted, as in the 2s bands of N, O and F, is left out, so its count can be short.", "Energies are from the valence-band top, and states are counted down to −12 eV. A shell may have gaps between its marks, so its centre is a mean and needn't be a level. Weight in a distant band can pull a mark far out, and the centre too.", "The U lowers the filled states of the shell that it acts on and raises the empty ones, so these figures depend on its size.", "The shares of the highest filled and the lowest empty state are means over any states that are degenerate with them. Those within 0.3 eV can differ, since a flatter band nearby can outweigh that state.", "The rest of the states lies in shells that aren't named, such as most elements' outer s, or in no orbital, as between the atoms. Most metals' empty p shells aren't projected on, so their neighbours' counts and shares take in part of that weight.", "The d shell of La is wide enough to take in part of the neighbours' states, so its weight in the filled states can be too high.", "The f shell of La is empty in the free atom, so its count is mixed in from other states, and its weight in the filled states depends much on the projection.", "The remaining notes are on the crystal's structure and ground state.", "A non-collinear magnetic order, of which none was calculated, may be lower.", "In our tests on ten oxides and oxychlorides of divalent Cu, the gap in r²SCAN with a U missed measured ones by 0.4 eV on average, and was from 1.0 too narrow to 0.4 too wide.", "r²SCAN+U can choose the wrong magnetic order, or give one to a crystal that really has none."], "caution": "The crystal's structure or ground state is in some doubt; see the notes after the results.", "values": {"filled_shells": {"La 5d": {"electrons_per_atom": 1.1, "centre_eV": -2.62, "lower_mark_eV": -4.7, "upper_mark_eV": -0.8}, "La 4f": {"electrons_per_atom": 0.2, "centre_eV": -1.41, "lower_mark_eV": -3.5, "upper_mark_eV": -0.3}, "Cu 3d": {"electrons_per_atom": 9.2, "centre_eV": -3.3, "lower_mark_eV": -4.9, "upper_mark_eV": -1.1}, "Mo 4d": {"electrons_per_atom": 3.3, "centre_eV": -4.75, "lower_mark_eV": -5.1, "upper_mark_eV": -3.6}, "O 2p": {"electrons_per_atom": 4.8, "centre_eV": -2.25, "lower_mark_eV": -4.7, "upper_mark_eV": -0.5}}, "shares_within_0.3_eV_of_the_valence_band_top_percent": {"O 2p": 73, "Cu 3d": 18, "La 4f": 2, "La 5d": 2, "the rest": 5}, "shares_within_0.3_eV_of_the_conduction_band_bottom_percent": {"Cu 3d": 58, "O 2p": 26, "La 5d": 2, "La 4f": 1, "Mo 4d": 1, "the rest": 12}, "shares_of_the_highest_filled_state_percent": {"O 2p": 73, "Cu 3d": 19, "La 4f": 2, "La 5d": 1, "the rest": 4}, "shares_of_the_lowest_empty_state_percent": {"Cu 3d": 58, "O 2p": 23, "La 5d": 3, "Mo 4d": 2, "La 4f": 1, "the rest": 13}}, "structure": {"cell": {"a": 6.884, "b": 10.947, "c": 7.93, "beta": 90.06}, "sites": [["La", "4f", 0.2386, 0.0005, 0.1303], ["La", "4f", 0.2501, 0.0009, 0.6201], ["Cu", "2e", 0.4589, 0.25, 0.3693], ["Cu", "2e", 0.8884, 0.25, 0.1589], ["Cu", "2e", 0.8913, 0.25, 0.5902], ["Mo", "2e", 0.419, 0.25, 0.8769], ["O", "2e", 0.287, 0.25, 0.0757], ["O", "2e", 0.2876, 0.25, 0.6786], ["O", "2e", 0.684, 0.25, 0.8747], ["O", "2e", 0.7454, 0.25, 0.3752], ["O", "4f", 0.0832, 0.5843, 0.8731], ["O", "4f", 0.0828, 0.585, 0.377], ["O", "4f", 0.4142, 0.0846, 0.3736], ["O", "4f", 0.4187, 0.0761, 0.8771]], "relaxed_in": "r²SCAN+U (U = 3 eV on Cu and 2.7 eV on Mo)", "starting_structure": "a measured one from the Crystallography Open Database"}, "ground_state": {"method": "r²SCAN+U", "program": "our DFT code", "energy_above_hull_meV_per_atom": 16, "magnetic_order": "antiferromagnetic", "kind_of_order_is_decided_in_this_method": false}, "notes_on_the_results": {"notes": ["The remaining notes are on the crystal's structure and ground state.", "The crystal's relaxation began in space group Pm with 40 atoms in the primitive cell, and ended within 0.03 Å of the higher symmetry of space group P2_1/m.", "The magnetic order is undecided, since the lowest states are too close to rank with confidence.", "The electrons with a U may settle in several states, and this is the lowest that a search found in this cell."]}, "run_times": {"this_property": ["Our DFT code, r²SCAN+U single point with density of states (40 atoms, 48 k-points, 280-point k-mesh for the density of states, spin-polarised): 10 min on 16 vCPUs (AMD EPYC)."]}}